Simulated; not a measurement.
{"series": "Al(CH3)2* → Al(CH3)* + CH3*, on the clean faces of conductors", "what_changes": "the face", "about": "These values are gathered from the members' own records, and the series may have further members that aren't given here. A pair of members is compared in the methods that have both. The methods disagree on it if two put it in opposite orders, each by more than any stated margin, and it's otherwise too close to tell if one is within that margin. Signs are counted likewise. A percentage is null where the mean size is within the margin. Agreement between methods doesn't show that they're right.", "quantities": [{"quantity": "the reaction's energy, in eV", "methods_and_checks": ["Plane-wave PAW DFT. rev-vdW-DF2 made the structures and vibrations, from starts that learned potentials proposed, and r²SCAN+rVV10, optB88-vdW and RPBE are single points on those structures. optB88-vdW is close kin to rev-vdW-DF2, so their agreement shows little, and RPBE has no dispersion, so it binds large fragments too weakly. A star marks what is adsorbed. Each fragment is alone in its cell on a clean face, where a film that grows is crowded and rough. Energies are electronic, with no zero-point energy unless they say so. Against 9 binding energies of H, O and small molecules on Ru, Rh and Ir, derived from measurements, the mean absolute error was 0.33 eV (29% of the mean size) in rev-vdW-DF2, 0.49 (43%) in r²SCAN+rVV10, 0.33 (29%) in optB88-vdW and 0.29 (25%) in RPBE. In rev-vdW-DF2, all of them were too strong. RPBE's error is mostly that of NH₃ and two alkanes, which it binds too weakly or not at all. In rev-vdW-DF2, 7 differences between them of over 0.2 eV (0.61 on average) were 25% off, and 100% had the right sign. So rev-vdW-DF2 missed our pass mark (0.2 eV and 25%, with differences under 50% off and 85% right in sign). Trends between faces are barely tested. No measured case had a halogen, a precursor or a large ligand, or was on Mo or a compound. In all 26 whole reactions that were checked against tabulated enthalpies (of metal halides, carbonyls and RuO₄), all four methods put the way from the gaseous precursor to the film too far uphill, by a mean 1.6 to 1.9 eV a molecule (47% to 57% of the mean size). Their spread doesn't show this error, and how it's shared among the steps is unknown."], "members": [{"member": "Al₃Sc(111)", "rev-vdW-DF2": 0.06, "r²SCAN+rVV10": -0.02, "optB88-vdW": 0.08, "RPBE": 0.09}, {"member": "Al₃Ta(110)", "rev-vdW-DF2": 0.3, "r²SCAN+rVV10": 0.37, "optB88-vdW": 0.3, "RPBE": 0.17}, {"member": "Al₃Ti(110)", "rev-vdW-DF2": 0.07, "r²SCAN+rVV10": 0.09, "optB88-vdW": 0.07, "RPBE": -0.04}, {"member": "Co(0001)", "rev-vdW-DF2": -0.54, "r²SCAN+rVV10": -0.53, "optB88-vdW": -0.44, "RPBE": -0.38}, {"member": "CoAl(110)", "rev-vdW-DF2": -0.71, "r²SCAN+rVV10": -0.95, "optB88-vdW": -0.56, "RPBE": -0.51}, {"member": "Cu(111)", "rev-vdW-DF2": 0.26, "r²SCAN+rVV10": 0.1, "optB88-vdW": 0.38, "RPBE": 0.44}, {"member": "D0₂₃-ZrAl₃(110)", "rev-vdW-DF2": -0.11, "r²SCAN+rVV10": -0.11, "optB88-vdW": -0.12, "RPBE": -0.23}, {"member": "IrAl(110)", "rev-vdW-DF2": -0.39, "r²SCAN+rVV10": -0.37, "optB88-vdW": -0.41, "RPBE": -0.46}, {"member": "Mo(110)", "rev-vdW-DF2": -0.7, "r²SCAN+rVV10": -0.75, "optB88-vdW": -0.63, "RPBE": -0.6}, {"member": "Mo(111)", "rev-vdW-DF2": -0.05, "r²SCAN+rVV10": -0.08, "optB88-vdW": -0.03, "RPBE": 0.02}, {"member": "Mo(321)", "rev-vdW-DF2": -0.67, "r²SCAN+rVV10": -0.79, "optB88-vdW": -0.62, "RPBE": -0.58}, {"member": "Ni(111)", "rev-vdW-DF2": -0.48, "r²SCAN+rVV10": -0.5, "optB88-vdW": -0.39, "RPBE": -0.34}, {"member": "NiAl(100)", "rev-vdW-DF2": -0.82, "r²SCAN+rVV10": -0.79, "optB88-vdW": -0.89, "RPBE": -0.97}, {"member": "NiAl(110)", "r²SCAN+rVV10": 0.08, "optB88-vdW": 0.37, "RPBE": 0.39}, {"member": "Ni₂Al₃(10-11)", "rev-vdW-DF2": -0.64, "r²SCAN+rVV10": -0.61, "optB88-vdW": -0.7, "RPBE": -0.75}, {"member": "Rh(100)", "rev-vdW-DF2": -0.72, "r²SCAN+rVV10": -0.71, "optB88-vdW": -0.71, "RPBE": -0.8}, {"member": "Rh(111)", "rev-vdW-DF2": -0.23, "optB88-vdW": -0.13, "RPBE": -0.08}, {"member": "Rh(211)", "rev-vdW-DF2": -0.64, "r²SCAN+rVV10": -0.63, "optB88-vdW": -0.67, "RPBE": -0.81}, {"member": "RhAl(110)", "rev-vdW-DF2": -0.3, "r²SCAN+rVV10": -0.35, "RPBE": -0.24}, {"member": "Ru(0001)", "rev-vdW-DF2": -0.6, "r²SCAN+rVV10": -0.62, "optB88-vdW": -0.5, "RPBE": -0.48}, {"member": "Ru(10-11)", "rev-vdW-DF2": -0.93, "r²SCAN+rVV10": -1.0, "optB88-vdW": -0.79, "RPBE": -0.74}, {"member": "Ru(10-15)", "rev-vdW-DF2": -0.45, "r²SCAN+rVV10": -0.41, "optB88-vdW": -0.49, "RPBE": -0.67}, {"member": "RuAl(100)", "rev-vdW-DF2": 0.34, "r²SCAN+rVV10": 0.66, "optB88-vdW": 0.33, "RPBE": 0.27}, {"member": "RuAl(110)", "rev-vdW-DF2": -0.22, "r²SCAN+rVV10": -0.26, "optB88-vdW": -0.15, "RPBE": -0.13}, {"member": "W(110)", "rev-vdW-DF2": -0.77, "r²SCAN+rVV10": -0.89, "optB88-vdW": -0.66, "RPBE": -0.68}, {"member": "γ-TiAl(110)", "r²SCAN+rVV10": -0.26, "RPBE": -0.35}, {"member": "η₂-CuAl(001)", "rev-vdW-DF2": -0.18, "r²SCAN+rVV10": 0.06, "optB88-vdW": -0.29, "RPBE": -0.4}, {"member": "θ-CuAl₂(001)", "rev-vdW-DF2": -0.16, "r²SCAN+rVV10": -0.07, "optB88-vdW": -0.19, "RPBE": -0.34}, {"member": "θ-CuAl₂(101)", "rev-vdW-DF2": -0.08, "r²SCAN+rVV10": -0.24, "optB88-vdW": 0.03, "RPBE": -0.09}]}, {"quantity": "the barrier, as the rise from the reactants to the highest of them, the top and the products, in eV"}]}